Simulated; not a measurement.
{"formula": "Ta2CrFe", "space_group": "Cmcm", "property": "orbital make-up of the electronic states", "method": {"name": "r²SCAN, with Löwdin's projections of the states", "program": "our DFT code", "known_error": "In our tests on 61 crystals, our DFT code and VASP agreed within 0.05 eV on a centre and 1 point on a share nine times in ten, but another choice of orbitals often changes a share by 10 to 60% of itself, and typically moves a centre by 0.1 eV, or by 0.3 for an early metal's d and 0.7 for a metal's p."}, "notes": ["Our DFT code projects the states on free atoms' orbitals, made orthogonal by Löwdin's method, and our own script averages over energy, so counts and shares are approximate.", "A shell's centre is the mean energy of the middle 80% of its filled states, over all its element's atoms, and its marks are the means around their 10% and 90% points. Its count includes its share of the bonds, so a formally empty shell has one too.", "Energies are from the Fermi level, and states are counted down to −12 eV, or −17 for Ta 5d and Cr 3d. A shell may have gaps between its marks, so its centre is a mean and needn't be a level. Weight in a distant band can pull a mark far out, and the centre too.", "Densities of states are of both spins, and are converged to about 5%, except beside narrow peaks and in dips. Those at the Fermi level are averaged over about 0.1 eV, so beside a steep edge they take in its tail.", "The rest of the states lies in shells that aren't named, such as most elements' outer s, or in no orbital, as between the atoms. Most metals' empty p shells aren't projected on, so their neighbours' counts and shares take in part of that weight.", "These states are calculated without spin–orbit coupling, which would split Ta 5d.", "The remaining notes are on the crystal's structure and ground state.", "r²SCAN puts the magnetic metals Cr, Fe and Co too low in energy beside many of their compounds, so one that has been made can seem unstable, most of all where that element is among its competing phases.", "r²SCAN can give a metal moments that are too large, or that the real one lacks, and can choose the wrong order."], "caution": "The crystal's structure or ground state is in some doubt; see the notes after the results.", "values": {"filled_shells": {"Ta 5d": {"electrons_per_atom": 4.0, "centre_eV": -2.33, "lower_mark_eV": -4.5, "upper_mark_eV": -0.5}, "Cr 3d": {"electrons_per_atom": 5.1, "centre_eV": -2.02, "lower_mark_eV": -3.9, "upper_mark_eV": -0.6}, "Fe 3d": {"electrons_per_atom": 6.8, "centre_eV": -2.4, "lower_mark_eV": -4.0, "upper_mark_eV": -0.7}}, "states_at_the_fermi_level_per_eV_per_atom": 0.88, "mean_states_per_eV_per_atom_in_ranges_from_the_fermi_level": {"−1.5 to 0 eV": 1.11, "−0.3 to 0 eV": 0.88, "0 to 0.3 eV": 0.96, "0 to 1.5 eV": 0.92}, "shares_at_the_fermi_level_percent": {"Ta 5d": 41, "Fe 3d": 26, "Cr 3d": 22, "the rest": 11}, "states_at_the_fermi_level_per_eV_per_atom_of_its_element": {"Ta 5d": 0.72, "Cr 3d": 0.76, "Fe 3d": 0.92}}, "structure": {"cell": {"a": 7.987, "b": 6.186, "c": 4.8}, "sites": [["Ta", "8g", 0.1953, 0.3522, 0.25], ["Cr", "4a", 0, 0, 0], ["Fe", "4c", 0, 0.6593, 0.25]], "relaxed_in": "r²SCAN", "starting_structure": "a calculated one from the Open Quantum Materials Database"}, "ground_state": {"method": "r²SCAN", "program": "our DFT code", "energy_above_hull_meV_per_atom": 142, "magnetic_order": "ferrimagnetic"}, "notes_on_the_results": {"notes": ["Within 1.5 eV of the Fermi level the density of states, per eV and atom and averaged over about 0.1 eV, is highest (1.47) at the lower end of that range. Within 1.5 eV of the Fermi level it is lowest (0.74) at +1.35 eV.", "The remaining notes are on the crystal's structure and ground state.", "Another structure of this formula, one from the Materials Project in space group Fm-3m, lies 88 meV per atom below the crystal.", "In its magnetic order, a distortion strains the crystal by up to 0.6% and shifts atoms by up to 0.01 Å, which is averaged out in the structure that is given."]}, "run_times": {"this_property": ["Our DFT code, r²SCAN single point with density of states (8 atoms, 392 k-points, 14×14×14 k-mesh for the density of states, spin-polarised): 90 s on 16 vCPUs (AMD EPYC)."]}}